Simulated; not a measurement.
{"formula": "SrMg2Cu2Sn2", "space_group": "R-3m", "property": "Mössbauer parameters", "of": {"nucleus": "119Sn"}, "method": {"name": "r²SCAN", "program": "dft", "known_error": "In our tests its isomer shifts missed 27 measured ones by 0.12 mm/s on average, and its splittings were typically a quarter off, and too large for tin(II)."}, "notes": ["The parameters are for atoms at rest. Velocities are for the γ ray of 23.87 keV. The splitting has the sign of eQVzz, for the excited level's tabulated quadrupole moment Q of −132 mb (Stone, IAEA, INDC(NDS)-0833, 2021).", "The isomer shift is against CaSnO₃ or SnO₂, from the density at the nucleus by a straight line that is fitted to the measured shifts of 27 sites. How well it ranks similar crystals hasn't been tested.", "Spin–orbit coupling is left out, which can move the gradients at and beside Sn. In our tests it moved some heavy elements' by next to nothing, and Bi's in Bi₂Se₃ by over half."], "values": {"sites": {"Sn": {"isomer_shift_mm_per_s": 1.76, "quadrupole_splitting_mm_per_s": -0.17, "Vzz_1e21_V_per_m2": 2.07, "asymmetry": 0, "Vzz_axis": "along c"}}}, "structure": {"cell": {"a": 4.516, "c": 26.689}, "sites": [["Sr", "3a", 0, 0, 0], ["Mg", "6c", 0, 0, 0.1365], ["Cu", "6c", 0, 0, 0.4335], ["Sn", "6c", 0, 0, 0.2501]], "relaxed_in": "r²SCAN", "starting_structure": "a calculated one from the Alexandria database"}, "ground_state": {"method": "r²SCAN", "program": "dft", "energy_above_hull_meV_per_atom": 42, "magnetic_order": "none"}, "notes_on_the_results": {"notes": ["At Sn, a coarser mesh of k-points changes the quadrupole splitting by 0.03 mm/s.", "By Löwdin's projections, Sn's valence shell holds 1.50 s and 3.87 p electrons, of which the p orbital along the axis of Vzz holds 1.33 electrons, and the two across it 1.27 each on average. These counts move charge from anions to cations, so they compare only between sites with like neighbours, and to about 0.03 electron. In our tests an imbalance of under 0.2 electron followed the gradient poorly. In a few test crystals an s electron was worth about +3.6 mm/s of shift, and a p electron −0.4."]}, "run_times": {"this_property": ["r²SCAN single point with electric field gradients (7 atoms, 2,700 k-points): 11 s on 16 vCPUs (AMD EPYC).", "r²SCAN single point with electric field gradients (7 atoms, 1,372 k-points): 24 s on 4 vCPUs (AMD EPYC).", "r²SCAN single point (7 atoms, 722 k-points): 38 s on 4 vCPUs (AMD EPYC).", "Together these used 7.1 vCPU-minutes."]}}